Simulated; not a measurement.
{"formula": "SrNiSnAs", "space_group": "Cmcm", "property": "electric field gradients and quadrupole couplings", "method": {"name": "r²SCAN", "program": "our DFT code", "known_error": "In our tests on 74 crystals, 83 quadrupole couplings of various elements lay typically 10% from the measured ones, and within 25% four times in five, though small ones can be far off."}, "notes": ["The gradients are for atoms at rest. Vzz is the tensor's principal value of largest size. A coupling is the size of eQVzz/h, for the isotope's tabulated quadrupole moment Q (Stone, IAEA, INDC(NDS)-0833, 2021).", "Spin–orbit coupling is left out, which can move the gradients at and beside Sn. In our tests it moved some heavy elements' by next to nothing, and Bi's in Bi₂Se₃ by over half.", "The gradient at Ni is less sure than the known error says. In our repeats of gradients over 0.3 × 10²¹ V/m² that passed our other checks, our DFT code's and VASP's sizes differed by over a quarter at 17 of 48 sites of Ni and 12 of 44 of Ir, against 4% of all others."], "caution": "Some of these results are doubtful; see the notes after them.", "values": {"sites": {"Sr": {"Vzz_1e21_V_per_m2": 2.19, "asymmetry": 0.54, "isotope": "87Sr", "quadrupole_coupling_size_MHz": 16.1, "highest_NQR_line_MHz": 2.63}, "Ni": {"Vzz_1e21_V_per_m2": -1.28, "asymmetry": 0.42, "isotope": "61Ni", "quadrupole_coupling_size_MHz": 5.03, "highest_NQR_line_MHz": 2.59}, "Sn": {"Vzz_1e21_V_per_m2": -14.2, "asymmetry": 0.17}, "As": {"Vzz_1e21_V_per_m2": 22.6, "asymmetry": 0.58, "Vzz_axis": "along c", "isotope": "75As", "quadrupole_coupling_size_MHz": 170, "highest_NQR_line_MHz": 89.7}}}, "structure": {"cell": {"a": 4.461, "b": 17.584, "c": 4.475}, "sites": [["Sr", "4c", 0, 0.0962, 0.25], ["Ni", "4c", 0, 0.3268, 0.25], ["Sn", "4c", 0, 0.7493, 0.25], ["As", "4c", 0, 0.4569, 0.25]], "relaxed_in": "r²SCAN", "starting_structure": "a calculated one from the Open Quantum Materials Database"}, "ground_state": {"method": "r²SCAN", "program": "our DFT code", "energy_above_hull_meV_per_atom": 80, "magnetic_order": "none"}, "notes_on_the_results": {"notes": ["By Löwdin's projections, As's p orbital along the axis of Vzz holds 0.99 electrons, and the two across it 1.31 each on average. These counts move charge from anions to cations, so they compare only between sites with like neighbours, and to about 0.03 electron. In our tests such counts followed large changes of a gradient, but not always those of about 10%.", "At Sr, Ni and Sn, a coarser mesh of k-points may change the gradient by up to a quarter, or by 0.04 × 10²¹ V/m² where it is small."]}, "run_times": {"this_property": ["Our DFT code, r²SCAN single point with electric field gradients, 2 runs (8 atoms): 12 s (1,050 k-points) and 24 s (2,400 k-points) on 16 vCPUs (AMD EPYC).", "Our DFT code, r²SCAN single point (8 atoms, 540 k-points): 36 s on 4 vCPUs (AMD EPYC).", "Together these used 12 vCPU-minutes."]}}